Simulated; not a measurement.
{"formula": "Sr2MnMoN4", "space_group": "Pmmn", "property": "electric field gradients and quadrupole couplings", "method": {"name": "r²SCAN", "program": "dft", "known_error": "In our tests on 74 crystals, none a known magnet or with a U, 83 quadrupole couplings lay typically 10% from the measured ones, but small ones can be far off, and in four salts with nearly degenerate d orbitals Fe's Mössbauer splittings were mostly 1.6 to 3 times too large."}, "notes": ["The gradients are for atoms at rest. Vzz is the tensor's principal value of largest size. A coupling is the size of eQVzz/h, for the isotope's tabulated quadrupole moment Q (Stone, IAEA, INDC(NDS)-0833, 2021). A site's number counts its element's sites in the structure's order.", "The gradients are those of the magnetic state, whose order, uneven filling of the orbitals or slight distortion can give a site a gradient or an asymmetry that the structure's symmetry forbids. Where it makes a site's atoms differ, the largest is given. An NQR line leaves out the hyperfine field of that order, which would split it.", "The remaining notes are on the crystal's structure and ground state.", "r²SCAN can choose the wrong magnetic order, or give one to a crystal that really has none."], "caution": "The crystal's structure or ground state is in some doubt; see the notes after the results.", "values": {"sites": {"Sr": {"Vzz_1e21_V_per_m2": 9.13, "asymmetry": 0.72, "isotope": "87Sr", "quadrupole_coupling_size_MHz": 67.4, "highest_NQR_line_MHz": 10.7}, "Mn": {"Vzz_1e21_V_per_m2": -3.37, "asymmetry": 0.46, "Vzz_axis": "along b", "isotope": "55Mn", "quadrupole_coupling_size_MHz": 26.9, "highest_NQR_line_MHz": 7.78}, "Mo": {"Vzz_1e21_V_per_m2": -10.1, "asymmetry": 0.03, "isotope": "95Mo", "quadrupole_coupling_size_MHz": 5.39, "highest_NQR_line_MHz": 1.62}, "N1": {"Vzz_1e21_V_per_m2": -2.41, "asymmetry": 0.15, "isotope": "14N", "quadrupole_coupling_size_MHz": 1.19, "highest_NQR_line_MHz": 0.938}, "N2": {"Vzz_1e21_V_per_m2": 1.55, "asymmetry": 0.25, "isotope": "14N", "quadrupole_coupling_size_MHz": 0.768, "highest_NQR_line_MHz": 0.624}}}, "structure": {"origin_choice": 2, "cell": {"a": 5.84, "b": 7.104, "c": 6.126}, "sites": [["Sr", "4e", 0.25, 0.0012, 0.2422], ["Mn", "2a", 0.25, 0.25, 0.7791], ["Mo", "2b", 0.25, 0.75, 0.8034], ["N", "4e", 0.25, 0.52, 0.6521], ["N", "4f", 0.5017, 0.25, 0.0083]], "relaxed_in": "r²SCAN", "starting_structure": "a calculated one from the Alexandria database"}, "ground_state": {"method": "r²SCAN", "program": "dft", "energy_above_hull_meV_per_atom": 20, "magnetic_order": "antiferromagnetic"}, "notes_on_the_results": {"notes": ["By Löwdin's projections, Mn's d orbitals hold 5.32 electrons, and dxy + dx²−y² − (dxz + dyz)/2 − dz² is −0.02, with z along the axis of Vzz. These counts move charge from anions to cations, so they compare only between sites with like neighbours, and to about 0.03 electron. A positive imbalance makes Vzz more positive, but uneven p orbitals, which aren't counted, often outweigh it.", "The remaining notes are on the crystal's structure and ground state.", "In rougher runs, whose k-points may differ, another magnetic order lies only 2.6 meV per Mn above the one that is given, and has a gap in r²SCAN that is about 0.4 eV wider.", "Without a U, the gap in r²SCAN of a compound with moments on an open d shell can be several times too narrow."]}, "run_times": {"this_property": ["r²SCAN single point with electric field gradients (16 atoms, 150 k-points, spin-polarised): 31 s on 16 vCPUs (AMD EPYC).", "r²SCAN single point (16 atoms, 150 k-points, spin-polarised): 25 s on 16 vCPUs (AMD EPYC).", "Together these used 15 vCPU-minutes."]}}